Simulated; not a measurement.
{"material": "amorphous In₇₉Sn₁₃Ga₈ oxide", "nominal_atomic_percent": {"Ga": 3.12, "In": 30.8, "O": 61.01, "Sn": 5.07}, "how_its_cells_were_made": "The learned potential PET-MAD-S 1.6 cooled 6 melts of about 100 atoms (starting temperature 3400 to 3600 K) at 76 to 670 K/ps, with its pressure corrected to DFT's, to 45% of their starting temperature, and then to 300 K in a few ps. VASP, in r²SCAN+rVV10 without spin, then relaxed each glass's atoms and volume at 0 K. Springs kept the hot anions from pairing. So fast a quench leaves more disorder than a real glass has, and the composition may really crystallise or unmix.", "cell": "Number 6 of 6. One cell's values scatter about the glass's.", "atoms_in_the_cell": {"Ga": 3, "In": 31, "O": 61, "Sn": 5}, "structure": {"method": "A learned potential's quench, last relaxed in r²SCAN+rVV10 by our DFT code.", "cubic_cell_side_angstrom": 10.873, "positions_angstrom": {"Ga": [[7.54, 4.64, 3.11], [8.63, 7.62, 7.54], [0.1, 7.9, 0.39]], "In": [[5.47, 7.52, 2.22], [3.79, 3.08, 6.21], [4.9, 0.28, 1.93], [9.58, 6.84, 3.55], [1.61, 5.45, 5.71], [7.72, 6.09, 0.27], [6.76, 2.14, 4.92], [6.78, 9.22, 4.63], [3.23, 6.34, 0.4], [6.95, 4.12, 8.31], [5.78, 8.32, 9.28], [5.4, 3.96, 0.15], [5.4, 0.92, 9.91], [4.06, 0.07, 7.01], [4.05, 7.92, 5.71], [3.98, 4.92, 3.35], [1.78, 8.01, 3.37], [6.45, 5.84, 5.78], [2.59, 2.38, 1.69], [3.93, 5.86, 8.21], [0.5, 4.93, 1.13], [9.84, 9.71, 9.32], [1.05, 8.5, 6.73], [9.68, 10.39, 4.4], [7.55, 10.49, 7.33], [1.93, 0.25, 4.33], [10.8, 0.34, 1.36], [7.82, 9.53, 1.51], [0.43, 1.22, 6.82], [2.26, 3.02, 9.18], [10.63, 5.64, 9.14]], "O": [[7.87, 8.74, 8.85], [9.39, 1.73, 0.31], [2.47, 4.16, 7.43], [0.54, 2.4, 2.09], [6.3, 5.52, 9.79], [8.95, 0.4, 2.5], [0.92, 9.27, 10.23], [8.03, 5.91, 7.33], [3.05, 6.49, 4.37], [10.85, 1.38, 4.66], [9.95, 4.78, 2.55], [2.45, 1.25, 6.13], [5.73, 10.35, 8.38], [5.29, 1.7, 6.34], [5.21, 4.59, 7.03], [0.63, 10.01, 3.05], [9.61, 6.67, 10.65], [0.77, 1.28, 8.93], [10.72, 10.16, 6.26], [7.27, 3.82, 1.33], [0.02, 4.18, 5.09], [5.99, 9.51, 2.69], [4.46, 2.19, 0.78], [0.3, 7.2, 2.08], [5.75, 7.3, 4.39], [7.79, 0.29, 5.33], [2.52, 6.96, 6.97], [8.89, 4.19, 9.29], [9.67, 9.42, 0.55], [2.4, 9.19, 5.06], [9.0, 0.56, 8.55], [0.35, 7.24, 4.88], [6.25, 1.54, 2.99], [2.79, 3.8, 4.58], [6.37, 2.66, 9.61], [10.36, 8.01, 8.15], [5.05, 9.76, 5.64], [6.81, 0.39, 0.61], [3.35, 7.83, 1.92], [8.4, 2.91, 3.55], [5.95, 4.35, 4.15], [4.2, 10.26, 10.83], [2.52, 9.78, 7.95], [4.0, 7.39, 9.67], [10.22, 2.87, 7.4], [6.64, 8.03, 0.43], [3.52, 1.33, 8.9], [4.95, 5.56, 1.57], [8.1, 8.71, 6.19], [5.41, 7.26, 7.26], [10.8, 5.64, 7.15], [8.62, 8.77, 3.46], [3.31, 0.99, 3.06], [1.76, 0.83, 0.47], [8.4, 5.51, 4.75], [2.46, 4.53, 1.75], [0.5, 3.78, 10.13], [7.66, 6.36, 2.34], [7.69, 3.39, 6.42], [1.24, 6.41, 10.58], [3.59, 4.53, 9.95]], "Sn": [[2.43, 10.57, 9.82], [9.37, 4.48, 6.38], [7.78, 1.87, 1.67], [9.85, 2.4, 9.36], [10.4, 3.05, 3.61]]}}, "density": {"method": "The volume that VASP's r²SCAN+rVV10 gave after the learned potential's quench.", "known_error": "It was 4% from the measured density (root mean square) in 45 oxide glasses and dense films.", "g_per_cm3": 6.9}, "thermal_conductivity": {"method": "Calculated by the harmonic theory of Allen and Feldman, in r²SCAN+rVV10 without spin, by our plane-wave PAW DFT code. That relaxed the cell's atoms again at its volume, to 0.003 eV/Å, and found its force constants by perturbation theory, at 500 eV and Γ. They were interpolated to 4×4×4 wavevectors, with the long-ranged forces of the Born charges. A mode's diffusivity sums its couplings to the others by the heat flux, and we gave that sum's delta function a Gaussian's standard deviation of 1 meV, which is four spacings of the lower half of the modes. The modes have Bose–Einstein statistics, and the structure is frozen at every temperature. Anharmonicity, the long free paths of sound waves, any electrons' heat and a film's interfaces are left out.", "known_error": "It usually reads low, and it failed its check on films. For about 55 bulk oxide glasses at room temperature, it gave a median 0.8 of the measured value, and 0.65 to 1.1 for eight in ten. About a quarter of those were measured as diffusivities, which we multiplied by our own heat capacities. For 19 oxide and nitride films the median was 0.8 too, but that range was 0.5 to 1.6, and it predicted the changes between one laboratory's films no better than assuming none. In–Zn and In–Ga–Zn oxides read 0.45 to 0.75, and no oxide of Hf or Zr could be checked. Other temperatures are nearly unchecked, and the cold values can be much lower still, as Si₃N₄'s was at 100 K.", "at_300_k_w_per_m_k": 0.82, "along_x_y_and_z_at_300_k_w_per_m_k": [0.846, 0.784, 0.829], "by_temperature_w_per_m_k": {"100 K": 0.457, "150 K": 0.604, "200 K": 0.705, "250 K": 0.773, "300 K": 0.82, "400 K": 0.876, "500 K": 0.905, "600 K": 0.923}}, "dielectric_response": {"method": "Perturbation theory in r²SCAN+rVV10 by our DFT code, on a shifted 2×2×2 mesh, with the ions' part from the harmonic modes at Γ. One soft mode can dominate that part in a cell.", "known_error": "These weren't themselves checked against measurements. In 356 oxide cells both constants were a median 2% above those of a method in VASP, whose static constant erred by about 25% against measured oxides. That one was 1.6 to 1.8 times too high for five of nine films with much La or Zr, and only 0.4 to 0.6 of the four highest measured constants, those of Nb₂O₅, SrTa₂O₆, LaLuO₃ and a bismuth borate.", "electronic_dielectric_constant": 4.49, "static_dielectric_constant": 16.7, "mean_born_charges_e": {"Ga": 3.03, "In": 3.3, "O": -2.16, "Sn": 4.06}}, "notes_on_the_results": {"remarks": ["3 of the 6 melts showed Bragg peaks at first, and ended amorphous only when cooled again, faster."]}, "run_times": ["r²SCAN+rVV10 relaxation, perturbation theory with a field and Allen–Feldman sums in our DFT code (100 atoms): 627 s on 16 vCPUs (AMD EPYC)."]}